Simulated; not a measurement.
{"formula": "TiGeO4", "space_group": "P2_1/c", "property": "point defect", "of": {"defect": "Al on Ti's site"}, "method": {"name": "HSE06 supercell at one k-point, with the atoms held where r²SCAN left them after a search in PBEsol, and corrected for its size", "program": "VASP 6.6.1, with our DFT code for the band gap and the permittivities, and pydefect 0.10.1 for the correction", "known_error": "Only two deep acceptors' levels were checked, which were 0.06 and 0.13 eV deeper than measured; it binds localised holes less deeply than our study in r²SCAN, by up to 2 eV in the widest gaps."}, "notes": ["Charges from +1 to −1 were calculated, in a supercell of 96 atoms whose images lie 10.7 Å apart. There, at one mean-value k-point, away from Γ, VASP relaxed nine defect structures with PBEsol, and then, with r²SCAN, the best at each charge that the defect held. A relaxation stops, often at its first step in the second functional, once it is predicted to gain under 4 meV more in the first or 8 meV in the second, and that gain is counted. One that runs out of steps may have up to 50 meV left. The size correction (after Kumagai and Oba) uses a static permittivity of 33 to 188 by axis.", "Only the nearest neighbours are listed, so longer bonds may be left out.", "In such a compound of Ti, HSE06's gap may be too wide as well as too narrow, and the levels' depths err with it.", "The remaining notes are on the crystal's structure and ground state.", "The gap in r²SCAN is typically 20 to 30% too narrow, by our tests."], "caution": "Some of these results are doubtful; see the notes after them.", "structure": {"cell": {"a": 5.373, "b": 4.492, "c": 5.347, "beta": 113.47}, "sites": [["Ti", "2a", 0, 0, 0], ["Ge", "2d", 0.5, 0, 0.5], ["O", "4e", 0.1603, 0.1864, 0.3554], ["O", "4e", 0.3534, 0.7023, 0.6571]], "relaxed_in": "r²SCAN", "starting_structure": "a calculated one from the Alexandria database"}, "values": {"host_band_gap_eV": 3.22, "stable_charges": [0, -1], "further_charges_may_be_stable": true, "transition_levels": [{"charges": "0/-1", "above_valence_band_eV": null, "below_conduction_band_eV": null}]}, "ground_state": {"method": "r²SCAN", "program": "our DFT code", "energy_above_hull_meV_per_atom": 46, "magnetic_order": "none"}, "notes_on_the_results": {"notes": ["VASP then ran HSE06 on two of the defect's structures and on the perfect cell, with the atoms held. Those are the states that were stable in r²SCAN or might become so, and the hybrid hasn't tested any other charge. The valence-band top is the perfect cell's highest level, moved by r²SCAN's step from its k-point to the true top, and the gap of 3.2 eV is HSE06's by our DFT code.", "As the Fermi level rises through the gap, the defect's charge goes from 0 to −1. (0/−1) isn't settled: at a charge of 0, the study in r²SCAN, with self-interaction taken out, traps its hole, and the hybrid binds it less than that study does, and by under 0.6 eV if at all, on a structure from that study. It isn't known whether the defect can turn positive.", "Counting from the valence-band top, the study from r²SCAN's energies, in the same gap, has (0/−1) at 0.41 eV. That study's energy at a charge of 0 isn't plain r²SCAN's, whose self-interaction tends to spread a carrier. The trapped hole's energy is taken from its orbital, as calculated in the same structure without that carrier.", "At a charge of −1, it has 6 O at 1.89 to 1.93 Å, where Ti had 6 O at 1.94 to 1.97 Å.", "With self-interaction taken out, the study in r²SCAN traps a hole 0.41 eV from the valence-band top, at a charge of 0. Methods can differ by half an eV or more on such a carrier, even on one structure.", "These further numbers aren't settled. A state at a charge of 0 isn't counted, since a carrier is bound less than in r²SCAN with its self-interaction taken out. If it is counted, then by HSE06's own states, at 0 and −1, (0/−1) lies 0.19 eV above the valence-band top.", "No starting structure put a second hole into the first one's distortion, so a state with two may lie lower than any here, which would deepen its level or add one."]}, "run_times": {"this_property": ["Our DFT code, r²SCAN single point (12 atoms, 72 k-points): 7 s on 4 vCPUs (Intel Xeon).", "Our DFT code, HSE06 single point with band energies (12 atoms, 90 k-points, bands at 1 k-point): 43 s on 16 vCPUs (Intel Xeon).", "Our DFT code, r²SCAN single point with band energies (12 atoms, 160 k-points, bands at 4 k-points): 13 s on 4 vCPUs (Intel Xeon).", "Our DFT code, r²SCAN DFPT Γ-point phonons, permittivity and Born charges with their ground state (12 atoms, 120 k-points, further k-points of its own for the field's response): 38 s on 16 vCPUs (AMD EPYC).", "Our DFT code, r²SCAN DFPT Γ-point phonons with their ground state (12 atoms, 480 k-points): 62 s on 16 vCPUs (AMD EPYC).", "pydefect, finite-size charge corrections, 16 runs: 2 to 3 s each on 4 vCPUs, summing to 36 s.", "Its runs, timed or not, include those on the perfect crystal, and the semilocal search for the defect's structures."]}}